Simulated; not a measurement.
{"formula": "BaMg3Rh2", "space_group": "Cmcm", "property": "electric field gradients and quadrupole couplings", "method": {"name": "r²SCAN", "program": "dft", "known_error": "In our tests on 74 crystals, 83 quadrupole couplings of various elements lay typically 10% from the measured ones, and within 25% four times in five, though small ones can be far off."}, "notes": ["The gradients are for atoms at rest. Vzz is the tensor's principal value of largest size. A coupling is the size of eQVzz/h, for the isotope's tabulated quadrupole moment Q (Stone, IAEA, INDC(NDS)-0833, 2021). A site's number counts its element's sites in the structure's order."], "caution": "Some of these results are doubtful; see the notes after them.", "values": {"sites": {"Ba": {"Vzz_1e21_V_per_m2": -12.5, "asymmetry": 0.37, "isotope": "137Ba", "quadrupole_coupling_size_MHz": 71.6, "highest_NQR_line_MHz": 36.6}, "Mg1": {"Vzz_1e21_V_per_m2": -2.62, "asymmetry": 0.95, "Vzz_axis": "along a", "isotope": "25Mg", "quadrupole_coupling_size_MHz": 12.6, "highest_NQR_line_MHz": 3.36}, "Mg2": {"Vzz_1e21_V_per_m2": 2.62, "asymmetry": 0.85, "Vzz_axis": "at 80° to its shortest bond (to Rh)", "isotope": "25Mg", "quadrupole_coupling_size_MHz": 12.6, "highest_NQR_line_MHz": 3.41}, "Rh": {"Vzz_1e21_V_per_m2": -12.3, "asymmetry": 0.26}}}, "structure": {"cell": {"a": 10.185, "b": 8.697, "c": 5.933}, "sites": [["Ba", "4c", 0, 0.1305, 0.25], ["Mg", "4c", 0, 0.5191, 0.25], ["Mg", "8g", 0.2012, 0.7641, 0.25], ["Rh", "8e", 0.2819, 0, 0]], "relaxed_in": "r²SCAN", "starting_structure": "a calculated one from the Alexandria database"}, "ground_state": {"method": "r²SCAN", "program": "dft", "energy_above_hull_meV_per_atom": 76, "magnetic_order": "none"}, "notes_on_the_results": {"notes": ["At Ba and Rh, a coarser mesh of k-points may change the gradient by up to a quarter, or by 0.04 × 10²¹ V/m² where it is small.", "Where the asymmetry is near 1, Vzz's sign and axis say little."]}, "run_times": {"this_property": ["r²SCAN single point with electric field gradients, 2 runs (12 atoms): 11 s (336 k-points) and 12 s (800 k-points) on 16 vCPUs (AMD EPYC)."]}}